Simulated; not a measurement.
{"formula": "La3CrN5", "space_group": "I4/mcm", "property": "electric field gradients and quadrupole couplings", "method": {"name": "r²SCAN", "program": "dft", "known_error": "In our tests on 74 crystals, 83 quadrupole couplings of various elements lay typically 10% from the measured ones, and within 25% four times in five, though small ones can be far off."}, "notes": ["The gradients are for atoms at rest. Vzz is the tensor's principal value of largest size. A coupling is the size of eQVzz/h, for the isotope's tabulated quadrupole moment Q (Stone, IAEA, INDC(NDS)-0833, 2021). A site's number counts its element's sites in the structure's order."], "values": {"sites": {"La1": {"Vzz_1e21_V_per_m2": -7.16, "asymmetry": 0.0, "isotope": "139La", "quadrupole_coupling_size_MHz": 35.7, "highest_NQR_line_MHz": 7.64}, "La2": {"Vzz_1e21_V_per_m2": -20.7, "asymmetry": 0.49, "isotope": "139La", "quadrupole_coupling_size_MHz": 103, "highest_NQR_line_MHz": 21.6}, "Cr": {"Vzz_1e21_V_per_m2": -1.33, "asymmetry": 0.0, "isotope": "53Cr", "quadrupole_coupling_size_MHz": 4.83, "highest_NQR_line_MHz": 2.42}, "N1": {"Vzz_1e21_V_per_m2": 2.2, "asymmetry": 0.0, "Vzz_axis": "along c (towards a neighbouring La)", "isotope": "14N", "quadrupole_coupling_size_MHz": 1.08, "highest_NQR_line_MHz": 0.814}, "N2": {"Vzz_1e21_V_per_m2": -1.35, "asymmetry": 0.54, "Vzz_axis": "at 18° to its shortest bond (to Cr)", "isotope": "14N", "quadrupole_coupling_size_MHz": 0.669, "highest_NQR_line_MHz": 0.592}}}, "structure": {"cell": {"a": 6.866, "c": 11.27}, "sites": [["La", "4a", 0, 0, 0.25], ["La", "8h", 0.1749, 0.6749, 0], ["Cr", "4b", 0, 0.5, 0.25], ["N", "4c", 0, 0, 0], ["N", "16l", 0.1412, 0.6412, 0.3428]], "relaxed_in": "r²SCAN", "starting_structure": "a calculated one from the Alexandria database"}, "ground_state": {"method": "r²SCAN", "program": "dft", "energy_above_hull_meV_per_atom": 0, "magnetic_order": "none"}, "notes_on_the_results": {"notes": ["By Löwdin's projections, N1's p orbital along the axis of Vzz holds 1.35 electrons, and the two across it 1.39 each on average; N2's p orbital along the axis of Vzz holds 1.34 electrons, and the two across it 1.35 each on average. These counts move charge from anions to cations, so they compare only between sites with like neighbours, and to about 0.03 electron. In our tests an imbalance of under 0.2 electron followed the gradient poorly.", "The remaining notes are on the crystal's structure and ground state.", "At its size, the gap in r²SCAN is typically 20 to 40% too narrow, by our tests, and can be under half the real one."]}, "run_times": {"this_property": ["r²SCAN single point with electric field gradients (18 atoms, 144 k-points): 13 s on 4 vCPUs (AMD EPYC).", "r²SCAN single point (18 atoms, 144 k-points): 18 s on 4 vCPUs (AMD EPYC).", "Together these used 2.1 vCPU-minutes."]}}